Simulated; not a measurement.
{"formula": "AcBi2O4Br", "space_group": "P4/mmm", "property": "refractive index and optical absorption", "method": {"name": "r²SCAN with spin–orbit coupling, by independent particles, with the shift that would give HSE06's gap without the coupling, and without excitons, local fields or phonons", "program": "dft", "known_error": "In our tests it missed 15 measured gaps of compounds of Tl, Pb or Bi by 0.4 eV on average, mostly too low, and eight refractive indices were 4% too high."}, "notes": ["Each transition is smeared by 0.1 eV, which limits how well an onset is placed.", "The remaining notes are on the crystal's structure and ground state.", "The gap in r²SCAN is typically 20 to 30% too narrow, by our tests.", "With spin–orbit coupling a gap in r²SCAN is usually too narrow, so it needn't be nearer the real one than the gap without."], "structure": {"cell": {"a": 4.022, "c": 9.524}, "sites": [["Bi", "2g", 0, 0, 0.2777], ["Ac", "1c", 0.5, 0.5, 0], ["O", "4i", 0, 0.5, 0.1681], ["Br", "1d", 0.5, 0.5, 0.5]], "relaxed_in": "r²SCAN", "starting_structure": "a calculated one from the Alexandria database"}, "values": {"refractive_index_at_long_wavelengths": 2.32, "electronic_permittivity": 5.4, "refractive_index_at_589_nm": 2.47, "refractive_index_at_589_nm_by_polarisation": {"across c": 2.56, "along c": 2.28}, "birefringence_at_long_wavelengths": 0.219, "birefringence_at_589_nm": 0.278, "abbe_number": null, "onset_of_direct_absorption_at_1_per_μm_eV": 2.78, "onset_above_band_gap_eV": 1.0, "onset_of_direct_absorption_at_10_per_μm_eV": 3.24, "direct_absorption_at_589_nm_per_μm": 0, "efficiency_of_an_ideal_solar_cell_0.5_μm_thick_by_direct_absorption_percent": 4.8}, "ground_state": {"method": "r²SCAN", "program": "dft", "energy_above_hull_meV_per_atom": 0, "magnetic_order": "none"}, "notes_on_the_results": {"notes": ["Every transition is moved up by 0.73 eV, which without the coupling would make the least direct gap 2.81 eV, as in HSE06. The coupling narrows r²SCAN's least direct gap by 0.27 eV, to 1.81 eV, which the shift makes 2.54 eV. It narrows r²SCAN's band gap by 0.20 eV, and the same change turns the 1.98 eV in HSE06 into 1.78 eV.", "The polarisations' onsets lie close together: their spread, from where one reaches 1 per μm to where all do, is 0.01 eV.", "Up to 10 eV, the mean ε₂, smoothed by 0.1 eV, has peaks of 6.1 at 5.6 eV and 6.8 at 7.1 eV.", "The mean index rises by 0.1553 from 656 to 486 nm, for an Abbe number of 9.5, which doesn't count, since the crystal absorbs at or near those wavelengths.", "Sunlight (AM1.5G) offers 20.2 mA/cm² above the band gap of 1.78 eV, of which a film 500 nm thick on a mirror, with no reflection at its front, absorbs 3.6 by direct transitions. With only the radiative loss of a perfect absorber with that gap, a film's efficiency would be 4.8%. With so indirect a gap a real film also absorbs with a phonon's help, as silicon does, and could be far more efficient.", "Without the coupling, by the same functional and shift, absorption would reach 1 per μm at 3.09 eV, which is 1.11 eV above its band gap of 1.98 eV; the spread between polarisations would be 0.16 eV; the index at 589 nm would be 2.37; a film's efficiency would be 2.7%."]}, "run_times": {"this_property": ["r²SCAN single point, 2 runs (8 atoms): 9 s (64 k-points) and 19 s (256 k-points) on 4 vCPUs (Intel Xeon).", "HSE06 single point with band energies (8 atoms, 64 k-points, bands at 1 k-point): 14 s on 16 vCPUs (Intel Xeon).", "r²SCAN+SOC single point with band energies (8 atoms, 64 k-points, with a search for the band edges over many further k-points): 30 s on 16 vCPUs (AMD EPYC).", "r²SCAN+SOC single point with independent-particle optics (8 atoms, 147 k-points, 18,375-point k-mesh for the optics, 86 empty bands): 22 min on 32 vCPUs (Intel Xeon).", "r²SCAN single point with independent-particle optics (8 atoms, 147 k-points, 18,375-point k-mesh for the optics, 43 empty bands): 5.4 min on 16 vCPUs (Intel Xeon).", "r²SCAN single point with independent-particle optics (8 atoms, 100 k-points, 43 empty bands, k·p interpolation between the k-points): 2.1 min on 4 vCPUs (Intel Xeon).", "Together these used 14 vCPU-hours."]}}